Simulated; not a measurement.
{"formula": "Sr2RuNbO6", "space_group": "P4/mmm", "property": "magnetocrystalline anisotropy and orbital moments", "method": {"name": "r²SCAN with spin–orbit coupling, by second variation with a local stand-in for r²SCAN's exchange–correlation kernel in the spins' response", "program": "dft", "known_error": "On 20 ferromagnetic metals in our tests, given their measured structures and orders, it had the measured easy direction for 15 and the anisotropy constant within a factor of two for 10, but another order can reverse its sign."}, "notes": ["These values belong to the calculated collinear order, which may well not be the real one, and another order would have others.", "The finest k-mesh has 3,240 points, with 80 empty bands and a smearing of 0.1 eV.", "An element's sites are numbered as they come in the structure.", "The remaining notes are on the crystal's structure and ground state.", "Without a U, r²SCAN can turn an insulating oxide or halide with moments into a metal.", "r²SCAN can give a metal moments that are too large, or that the real one lacks, and can choose the wrong order."], "caution": "The crystal's structure or ground state is in some doubt; see the notes after the results.", "values": {"anisotropy_constant_MJ_per_m3": null}, "structure": {"cell": {"a": 4.001, "c": 7.935}, "sites": [["Sr", "2g", 0, 0, 0.227], ["Ru", "1c", 0.5, 0.5, 0], ["Nb", "1d", 0.5, 0.5, 0.5], ["O", "2e", 0, 0.5, 0.5], ["O", "2f", 0, 0.5, 0], ["O", "2h", 0.5, 0.5, 0.2549]], "relaxed_in": "r²SCAN", "starting_structure": "a calculated one from the Alexandria database"}, "ground_state": {"method": "r²SCAN", "program": "dft", "energy_above_hull_meV_per_atom": 44, "magnetic_order": "ferromagnetic", "kind_of_order_is_decided_in_this_method": false}, "notes_on_the_results": {"notes": ["None of the figures below is given as a value, since it is an oxide or a halide that comes out as a metal, which is often false and then spoils the anisotropy.", "Spin–orbit coupling is added to the collinear state by second variation. In r²SCAN the spin moments within atomic spheres are Ru 0.70, O2 0.13 μB. The net spin moment gives μ₀M = 0.11 T.", "The easy axis comes out as c. Spins at right angles to it, along a, cost 1.26 meV per magnetic atom more, so K = 1.60 MJ/m³, to within about 0.19 from the k-points and their smearing.", "Orbital moments within atomic spheres, in second variation, with the spins along c and then along a, and positive where parallel to the atom's spin: Ru 0.031 and 0.033; Nb −0.002 and −0.002; O2 0.005 and 0.005 μB.", "The remaining notes are on the crystal's structure and ground state.", "The magnetic order is undecided, since the lowest states are too close to rank with confidence.", "The ground state leaves out spin–orbit coupling, which is strong on Ru, and can change or remove the moments, and with them the order and any gap."]}, "run_times": {"this_property": ["r²SCAN single point with force-theorem magnetic anisotropy, 2 runs (10 atoms, 405 k-points, spin-polarised): 24 s and 77 s (3,240-point k-mesh for the non-self-consistent bands) on 16 vCPUs (Intel Xeon).", "pymatgen, Ewald sums of magnetic dipoles: 1 s on 4 vCPUs (Intel Xeon).", "Together these used 27 vCPU-minutes."]}}